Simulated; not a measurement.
{"formula": "CrNbMoO6", "space_group": "C2/c", "property": "Bader charges", "method": {"name": "r²SCAN+U (U = 1 eV on Cr and 2.7 eV on Mo), with Bader's analysis of the density", "program": "our DFT code", "known_error": "In our tests on over 100 crystals, our DFT code's and VASP's mean charges of an element differed by 0.01 e in the median, and by about 0.3 e at most, in perchlorates, where our DFT code's match a calculation with all the electrons."}, "notes": ["A Bader charge is not an oxidation state: in a salt it's usually smaller, and in an alloy it also counts how the atoms share the space.", "Our own script averages the atoms' charges, and gives any maximum of the density on a bond between two like atoms of a non-metal or metalloid to those atoms.", "The remaining notes are on the crystal's structure and ground state.", "The gap in r²SCAN+U may be too narrow, but a U on Mo or W can also open a gap in a crystal that is really a metal.", "r²SCAN+U can choose the wrong magnetic order, or give one to a crystal that really has none.", "With a U, an order of the d orbitals can distort a crystal far more than it really does."], "caution": "The crystal's structure or ground state is in some doubt; see the notes after the results.", "structure": {"cell": {"a": 5.061, "b": 8.661, "c": 8.996, "beta": 91.12}, "sites": [["Cr", "4e", 0, 0.3322, 0.25], ["Nb", "4e", 0, 0.6622, 0.25], ["Mo", "4a", 0, 0, 0], ["O", "8f", 0.1603, 0.4975, 0.6308], ["O", "8f", 0.1623, 0.1644, 0.6323], ["O", "8f", 0.1636, 0.1686, 0.1294]], "relaxed_in": "r²SCAN+U (U = 1 eV on Cr and 2.7 eV on Mo)", "starting_structure": "a calculated one from the Alexandria database"}, "values": {"mean_charges_e": {"Cr": 1.87, "Nb": 2.85, "Mo": 2.45, "O": -1.19}, "mean_basin_volumes_Å3": {"Cr": 7.6, "Nb": 8.8, "Mo": 10.7, "O": 11.9}}, "ground_state": {"method": "r²SCAN+U", "program": "our DFT code", "energy_above_hull_meV_per_atom": 68, "magnetic_order": "ferromagnetic"}, "notes_on_the_results": {"notes": ["The remaining notes are on the crystal's structure and ground state.", "The crystal's relaxation began in space group P-31c with 18 atoms in the primitive cell, and didn't keep that symmetry.", "The gap depends on the magnetic order: on the k-points of the final runs in r²SCAN+U, an order with opposed spins at +2.7 meV per Cr or Mo atom has a gap about 0.4 eV wider than the given order's."]}, "run_times": {"this_property": ["Our DFT code, r²SCAN+U single point with Bader charges (36 atoms, 90 k-points, spin-polarised): 73 s on 16 vCPUs (AMD EPYC)."]}}